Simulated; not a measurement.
{"formula": "AgCd3Br8", "space_group": "C2/m", "property": "orbital make-up of the electronic states", "method": {"name": "r²SCAN+rVV10, with Löwdin's projections of the states", "program": "our DFT code", "known_error": "In our tests on 61 crystals, our DFT code and VASP agreed within 0.05 eV on a centre and 1 point on a share nine times in ten, but another choice of orbitals often changes a share by 10 to 60% of itself, and typically moves a centre by 0.1 eV, or by 0.3 for an early metal's d and 0.7 for a metal's p."}, "notes": ["Our DFT code projects the states on free atoms' orbitals, made orthogonal by Löwdin's method, and our own script averages over energy, so counts and shares are approximate.", "A shell's centre is the mean energy of the middle 80% of its filled states, over all its element's atoms, and its marks are the means around their 10% and 90% points. Its count includes its share of the bonds, so a formally empty shell has one too.", "In our tests against measurement (in arXiv:1505.05245 and arXiv:2007.11150), r²SCAN put the d states of Zn and Cd 1.6 to 3.2 eV too high.", "Energies are from the Fermi level, and states are counted down to −12 eV, or −17 for Cd 4d and Br 4p. A shell may have gaps between its marks, so its centre is a mean and needn't be a level. Weight in a distant band can pull a mark far out, and the centre too.", "Densities of states are of both spins, and are converged to about 5%, except beside narrow peaks and in dips. Those at the Fermi level are averaged over about 0.1 eV, so beside a steep edge they take in its tail.", "The rest of the states lies in shells that aren't named, such as most elements' outer s, or in no orbital, as between the atoms. Most metals' empty p shells aren't projected on, so their neighbours' counts and shares take in part of that weight.", "These states are calculated without spin–orbit coupling, which would split Br 4p.", "The remaining notes are on the crystal's structure and ground state.", "Without a U, r²SCAN+rVV10 can turn an insulating oxide or halide with moments into a metal.", "r²SCAN+rVV10 can give a metal moments that are too large, or that the real one lacks, and can choose the wrong order."], "caution": "The crystal's structure or ground state is in some doubt; see the notes after the results.", "values": {"filled_shells": {"Ag 4d": {"electrons_per_atom": 9.6, "centre_eV": -3.34, "lower_mark_eV": -4.4, "upper_mark_eV": -1.5}, "Cd 4d": {"electrons_per_atom": 10.0, "centre_eV": -7.59, "lower_mark_eV": -7.8, "upper_mark_eV": -7.4}, "Br 4p": {"electrons_per_atom": 5.5, "centre_eV": -2.07, "lower_mark_eV": -4.0, "upper_mark_eV": -0.7}}, "states_at_the_fermi_level_per_eV_per_atom": 0.14, "mean_states_per_eV_per_atom_in_ranges_from_the_fermi_level": {"−1.5 to 0 eV": 1.0, "−0.3 to 0 eV": 0.36, "0 to 0.3 eV": 0.28, "0 to 1.5 eV": 0.056}, "shares_at_the_fermi_level_percent": {"Br 4p": 75, "Ag 4d": 24, "the rest": 1}, "states_at_the_fermi_level_per_eV_per_atom_of_its_element": {"Ag 4d": 0.39, "Cd 4d": 0.001, "Br 4p": 0.15}}, "structure": {"cell": {"a": 13.58, "b": 8.035, "c": 7.833, "beta": 127.47}, "sites": [["Ag", "2a", 0, 0, 0], ["Cd", "2b", 0, 0.5, 0], ["Cd", "4e", 0.25, 0.25, 0], ["Br", "4i", 0.2412, 0, 0.2464], ["Br", "4i", 0.2431, 0, 0.7482], ["Br", "8j", -0.0028, 0.2556, 0.7467]], "relaxed_in": "r²SCAN+rVV10", "starting_structure": "a calculated one from the Alexandria database"}, "ground_state": {"method": "r²SCAN+rVV10", "program": "our DFT code", "energy_above_hull_meV_per_atom": 18, "magnetic_order": "antiferromagnetic", "kind_of_order_is_decided_in_this_method": false}, "notes_on_the_results": {"notes": ["Within 1.5 eV of the Fermi level the density of states, per eV and atom and averaged over about 0.1 eV, is highest (1.63) at −0.75 eV. It stays above half of that from −2.53 to −0.58 eV, which reaches beyond those 1.5 eV. Within 1.5 eV of the Fermi level it is lowest (0.000) at the upper end of that range.", "The remaining notes are on the crystal's structure and ground state.", "The magnetic order is undecided, since the lowest states are too close to rank with confidence.", "The ground state's Fermi level lies about 0.3 eV below a gap of about 2.6 eV, with 2 holes between them for every 24 atoms."]}, "run_times": {"this_property": ["Our DFT code, r²SCAN+rVV10 single point with density of states (24 atoms, 100 k-points, 432-point k-mesh for the density of states, spin-polarised): 2.4 min on 16 vCPUs (AMD EPYC)."]}}